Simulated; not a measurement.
{"formula": "Ca2Mg2Cu", "space_group": "Cmc2_1", "property": "electric field gradients and quadrupole couplings", "method": {"name": "r²SCAN", "program": "dft", "known_error": "In our tests on 74 crystals, 83 quadrupole couplings of various elements lay typically 10% from the measured ones, and within 25% four times in five, though small ones can be far off."}, "notes": ["The gradients are for atoms at rest. Vzz is the tensor's principal value of largest size. A coupling is the size of eQVzz/h, for the isotope's tabulated quadrupole moment Q (Stone, IAEA, INDC(NDS)-0833, 2021). A site's number counts its element's sites in the structure's order."], "caution": "Some of these results are doubtful; see the notes after them.", "values": {"sites": {"Ca1": {"Vzz_1e21_V_per_m2": 1.03, "asymmetry": 0.72, "isotope": "43Ca", "quadrupole_coupling_size_MHz": 1.02, "highest_NQR_line_MHz": 0.206}, "Ca2": {"Vzz_1e21_V_per_m2": 2.5, "asymmetry": 0.23, "isotope": "43Ca", "quadrupole_coupling_size_MHz": 2.46, "highest_NQR_line_MHz": 0.525}, "Mg1": {"Vzz_1e21_V_per_m2": 0.43, "asymmetry": 0.4, "isotope": "25Mg", "quadrupole_coupling_size_MHz": 2.08, "highest_NQR_line_MHz": 0.605}, "Mg2": {"Vzz_1e21_V_per_m2": -1.03, "asymmetry": 0.22, "isotope": "25Mg", "quadrupole_coupling_size_MHz": 4.97, "highest_NQR_line_MHz": 1.48}, "Cu": {"Vzz_1e21_V_per_m2": -2.06, "asymmetry": 0.74, "Vzz_axis": "towards a neighbouring Mg", "isotope": "63Cu", "quadrupole_coupling_size_MHz": 11.0, "highest_NQR_line_MHz": 5.95}}}, "structure": {"cell": {"a": 4.403, "b": 10.895, "c": 10.852}, "sites": [["Ca", "4a", 0, 0.0979, 0], ["Ca", "4a", 0, 0.1914, 0.3346], ["Mg", "4a", 0, 0.1789, 0.6399], ["Mg", "4a", 0, 0.4936, 0.2428], ["Cu", "4a", 0, 0.3966, 1.003]], "relaxed_in": "r²SCAN", "starting_structure": "a calculated one from the Alexandria database"}, "ground_state": {"method": "r²SCAN", "program": "dft", "energy_above_hull_meV_per_atom": 67, "magnetic_order": "none"}, "notes_on_the_results": {"notes": ["By Löwdin's projections, Cu's d orbitals hold 9.81 electrons, and dxy + dx²−y² − (dxz + dyz)/2 − dz² is 0.00, with z along the axis of Vzz. These counts move charge from anions to cations, so they compare only between sites with like neighbours, and to about 0.03 electron. A positive imbalance makes Vzz more positive, but uneven p orbitals, which aren't counted, often outweigh it.", "At Ca1, Ca2, Mg1 and Mg2, a coarser mesh of k-points may change the gradient by up to a quarter, or by 0.04 × 10²¹ V/m² where it is small."]}, "run_times": {"this_property": ["r²SCAN single point with electric field gradients, 2 runs (10 atoms): 36 s (810 k-points) and 56 s (1,536 k-points) on 16 vCPUs (Intel Xeon).", "r²SCAN single point (10 atoms, 384 k-points): 70 s on 4 vCPUs (Intel Xeon).", "Together these used 29 vCPU-minutes."]}}